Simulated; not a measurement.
{"formula": "Sc5RhPd4", "space_group": "P4/mmm", "property": "relaxed structure and formation energy", "method": {"name": "r²SCAN", "program": "dft", "known_error": "On alloys and other crystals with few anions or none in our tests, it missed measured formation enthalpies by 0.05 eV per atom and volumes by 1.5% on average. Its competing phases and elements may have used any of our builds. Put on one zero, their energies agreed within 0.13 meV per atom in nine of ten, but about one magnetic run in fifty ended in another state."}, "notes": ["A learned potential took the relaxation's first steps, and DFT finished it. No distortion of lower symmetry was looked for, except any that an order of spins or orbitals brings, so the crystal may be unstable against one.", "The hull is built from a list of measured and predicted phases of these elements, in the same method. Most of those were relaxed by a learned potential and then loosely by DFT, which in a few left the potential's cell as it was.", "In our tests the cohesive energies of 22 transition metals missed by 0.4 eV per atom on average, and a compound carries its elements' errors in proportion.", "The states at the Fermi level are averaged over about 0.1 eV.", "A label such as Sc1 counts that element's sites, in the structure's order.", "The formation energy is relative to hcp Sc (ferromagnetic in r²SCAN, unlike the real metal; the moments lower that metal by about 40 meV per Sc atom), fcc Rh and fcc Pd (ferromagnetic in r²SCAN, unlike the real metal; the moments lower that metal by about 10 meV per Pd atom).", "Our list of phases has no other structure of this formula, so none was compared."], "structure": {"cell": {"a": 3.267, "c": 16.491}, "sites": [["Sc", "1a", 0, 0, 0], ["Sc", "2g", 0, 0, 0.2018], ["Sc", "2g", 0, 0, 0.4038], ["Rh", "1d", 0.5, 0.5, 0.5], ["Pd", "2h", 0.5, 0.5, 0.1017], ["Pd", "2h", 0.5, 0.5, 0.3028]], "relaxed_in": "r²SCAN", "before_relaxation": {"source": "a calculated one from the Alexandria database", "space_group": "P4/mmm", "cell": {"a": 3.245, "c": 16.969}, "sites": [["Sc", "1a", 0, 0, 0], ["Sc", "2g", 0, 0, 0.2024], ["Sc", "2g", 0, 0, 0.405], ["Rh", "1d", 0.5, 0.5, 0.5], ["Pd", "2h", 0.5, 0.5, 0.1011], ["Pd", "2h", 0.5, 0.5, 0.3025]]}}, "values": {"formation_energy_eV_per_atom": -0.938, "energy_above_hull_meV_per_atom": 3, "cohesive_energy_eV_per_atom": 5.14, "band_gap_eV": 0.0, "states_at_fermi_level_per_eV_per_atom": 0.56, "unenhanced_sommerfeld_coefficient_mJ_per_K2_per_mol_of_atoms": 1.32, "density_g_per_cm3": 7.11, "volume_Å3_per_atom": 17.6, "magnetic_order": "none", "dimensions_of_bonding": 3, "is_polar": false, "nearest_neighbours_Å": {"Sc–Rh": 2.8, "Sc–Pd": 2.84}, "neighbours": {"Sc1": "8 Pd at 2.85 Å and 6 Sc (4 at 3.27 and 2 at 3.33 Å)", "Sc2": "8 Pd (4 at 2.84 and 4 at 2.85 Å) and 6 Sc (4 at 3.27 and 2 at 3.33 Å)", "Sc3": "4 Rh at 2.80 Å, 4 Pd at 2.85 Å and 6 Sc (1 at 3.17, 4 at 3.27 and 1 at 3.33 Å)", "Rh": "8 Sc at 2.80 Å, 2 Pd at 3.25 Å and 4 Rh at 3.27 Å", "Pd1": "8 Sc (4 at 2.84 and 4 at 2.85 Å) and 6 Pd (4 at 3.27, 1 at 3.32 and 1 at 3.35 Å)", "Pd2": "8 Sc at 2.85 Å, 1 Rh at 3.25 Å and 5 Pd (4 at 3.27 and 1 at 3.32 Å)"}, "lowest_mixture_of_other_formulas": [{"formula": "ScPd", "space_group": "Pm-3m", "share_of_atoms": 0.8, "formation_energy_eV_per_atom": -0.908, "structure_is_from": "the Materials Project"}, {"formula": "ScRh", "space_group": "Pm-3m", "share_of_atoms": 0.2, "formation_energy_eV_per_atom": -1.075, "structure_is_from": "the Materials Project"}], "energy_above_that_mixture_meV_per_atom": 3}, "notes_on_the_results": {"notes": ["The relaxed crystal is itself among the listed phases, one from Alexandria.", "No lower state came from starting with parallel or opposed spins."]}, "run_times": {"relaxation_and_ground_state": ["The learned potential PET-MAD, first guess at the structure, which DFT may not use (10 atoms): 12 s on 4 vCPUs (AMD EPYC).", "r²SCAN single point, 6 runs (10 atoms): from 9 s (256 k-points, light settings) to 21 s (484 k-points) on 4 vCPUs (AMD EPYC), summing to 94 s.", "r²SCAN single point, 4 runs (20 atoms, 128 k-points, spin-polarised, light settings): 12 to 21 s each on 16 vCPUs (AMD EPYC), summing to 65 s.", "r²SCAN relaxation, 2 runs (10 atoms, 4 steps): 9 s (256 k-points) and 12 s (484 k-points) on 16 vCPUs (AMD EPYC).", "r²SCAN single point with band energies (10 atoms, 288 k-points, bands at 141 k-points): 11 s on 16 vCPUs (AMD EPYC).", "Together these used 33 vCPU-minutes."]}}